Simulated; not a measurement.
{"formula": "Mg2CrF6", "space_group": "P4_2/mnm", "property": "magnetic ordering temperature, exchange couplings and magnons", "method": {"name": "r²SCAN+U (U = 1 eV on Cr) fit to collinear orders' energies, with a classical Monte Carlo", "program": "The DFT code and UppASD 6.0.2", "known_error": "On oxides and fluorides with a U it was mostly too low, and came within a quarter of the measured ordering temperature for 7 of 9 in our first test but only 1 of 11 in a second, where it gave 0.1 to 2 times the measured one, and it was far too high for a ferromagnetic iodide."}, "notes": ["These values belong to the calculated collinear order, which may well not be the real one, and another order would have others.", "The couplings are from the energies of collinear orders, with the relaxed crystal held. 10 runs were made, in cells of up to 36 atoms. The k-meshes have 24 to 75 points.", "The Curie–Weiss temperature is much rougher than an ordering temperature, and can have the wrong sign where couplings compete.", "A coupling's neighbours are the number of such pairs that an atom of its first site has, on average.", "With the same couplings, quantum spins S would have mean-field and Curie–Weiss temperatures (S + 1)/S times as large as these classical ones.", "With a U the couplings and magnons may still be too strong. Classical spins order too low, which can hide that in the temperature.", "The remaining notes are on the crystal's structure and ground state.", "In our tests on five chlorides and bromides, the gap in r²SCAN with a U was up to 1.5 eV too narrow. We have tested no fluoride, whose gap may be several eV too narrow.", "r²SCAN+U can choose the wrong magnetic order, or give one to a crystal that really has none."], "caution": "The crystal's structure or ground state is in some doubt; see the notes after the results.", "structure": {"cell": {"a": 4.634, "c": 9.571}, "sites": [["Mg", "4e", 0, 0, 0.332], ["Cr", "2a", 0, 0, 0], ["F", "4f", 0.3058, 0.3058, 0], ["F", "8j", 0.2976, 0.2976, 0.3229]], "relaxed_in": "r²SCAN+U (U = 1 eV on Cr)", "starting_structure": "a guess, made by putting other elements into a known structure and scaling its cell"}, "values": {"curie_temperature_K": 1.3, "mean_field_temperature_K": 1.9, "curie_weiss_temperature_K": 1.9, "model_keeps_the_order": true, "magnon_bandwidth_meV": 0.42, "spin_wave_stiffness_meV_Å2": 0.78, "exchange_stiffness_pJ_per_m": 0.01, "mean_spins_with_what_they_induce_μB": {"Cr": 4.0}, "chief_couplings": [{"pair": "Cr–Cr", "distance_Å": 4.63, "neighbours": 4, "J_meV": 0.05}, {"pair": "Cr–Cr", "distance_Å": 5.8, "neighbours": 8, "J_meV": 0.05}, {"pair": "Cr–Cr", "distance_Å": 6.55, "neighbours": 2, "J_meV": -0.06}]}, "ground_state": {"method": "r²SCAN+U", "program": "dft", "energy_above_hull_meV_per_atom": 33, "magnetic_order": "ferromagnetic", "kind_of_order_is_decided_in_this_method": false}, "notes_on_the_results": {"notes": ["They are fitted to E = −Σ J e·e over pairs of unit vectors, so a positive J favours parallel spins. There are 3 couplings, out to 6.6 Å, which take in those of longer bonds. The fit has no separate term for one bond within that reach, at 6.55 Å, so its coupling is either missing or taken in by others. The fit misses the energies by 0.00 meV per spin, where those energies span 0.42 meV per spin.", "All of one atom's couplings add up to: Cr +0.49 meV.", "In the model this order is stable against every small turn, so no spiral, canting or other order lies lower.", "The magnons are from linear spin-wave theory without anisotropy. Their stiffness is the geometric mean of three principal values that run from 0.44 to 2.4 meV Å².", "The remaining notes are on the crystal's structure and ground state.", "The lowest calculated mixture of competing phases rests on the fitted energy of Cr, with which that metal's compounds are usually off by 0.1 eV for each of its atoms, and seldom by over 0.3. Alloys and other metal-rich compounds of Cr are left out in r²SCAN+U, and one of them might lower the mixture.", "The magnetic order is undecided, since the lowest states are too close to rank with confidence.", "The gap depends on the order: in r²SCAN+U and on the same k-points, another state, with opposed spins and no net moment, has a gap that is 0.13 eV wider."]}, "run_times": {"this_property": ["r²SCAN+U single point, 7 runs (spin-polarised): from 18 s (18 atoms, 75 k-points) to 48 s (36 atoms, 24 k-points) on 4 vCPUs (AMD EPYC), summing to 4.0 min.", "r²SCAN+U single point, 3 runs (36 atoms, spin-polarised): from 12 s to 15 s (both of those: 36 k-points) on 16 vCPUs (AMD EPYC), summing to 42 s.", "UppASD, classical Heisenberg Monte Carlo temperature scan with the model's ground state and spin waves (2 spins and 14 couplings per cell, supercells of some thousands of spins): 17 s on 16 vCPUs (Intel Xeon).", "Together these used 32 vCPU-minutes."]}}